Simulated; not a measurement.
{"series": "Core levels of the products of the adsorption of GaEt3 on bare silicides and aluminides", "what_changes": "the compound", "about": "These values are gathered from the members' own records, and the series may have further members that aren't given here. A pair of members is compared in the methods that have both. The methods disagree on it if two put it in opposite orders, each by more than any stated margin, and it's otherwise too close to tell if one is within that margin. Signs are counted likewise. A percentage is null where the mean size is within the margin. Agreement between methods doesn't show that they're right.", "quantities": [{"quantity": "Ga 2p3/2 binding energy from the Fermi level, in eV", "methods_and_checks": ["Plane-wave PAW DFT in VASP 6.6.1, as the difference of total energies with and without a core hole, corrected on a surface for the hole's periodic images. Each functional takes the same structure, which r²SCAN+rVV10 in our DFT code relaxed, mostly from a learned potential's proposal. Each element's binding energies are tied to one measured line, so the functionals' agreement on their size shows little, and it's their changes between members that test them. The runs have a frozen core, and on our test molecules r²SCAN's 2p shifts of Al, Si, P and S were on average 6 to 7% larger than all-electron PySCF's, by up to 0.6 eV, and some metals' were off by as large a share or more. A small shift whose initial- and final-state parts nearly cancel can be off by a larger one. A member with unlike atoms of an element gives the sort that its note names. Unless the quantity names an element, that atom can be of another element from one member to the next, as the one that binds comes first. Outside metals each face has its own zero, its vacuum level, so a change of binding energy between faces includes that of their potentials, and spectra wouldn't show it as it stands. Members can differ in their site and coverage, and their own records have the known errors."], "members": [{"member": "bare C54-TiSi₂(001)", "note": "2p3/2 of Ga in C4H10Ga, bonded to 2 C, and to 2 Si and 2 Ti of the surface; its sort is unchecked against measurements", "r²SCAN": 1116.58, "RPBE": 1116.54, "PBEsol": 1116.53}, {"member": "bare CoSi₂(111), ending in a Si–Co–Si trilayer", "note": "2p3/2 of Ga in C4H10Ga, bonded to 2 C, and to Co and Si of the surface; its sort is unchecked against measurements", "r²SCAN": 1115.83, "RPBE": 1115.86, "PBEsol": 1115.86}, {"member": "bare NiSi(010), in the setting Pnma, whose b is the shortest axis", "note": "2p3/2 of Ga in C2H5Ga, bonded to C, and to 2 Ni of the surface; its sort is unchecked against measurements", "r²SCAN": 1116.63, "RPBE": 1116.63, "PBEsol": 1116.61}, {"member": "bare NiAl(110)", "note": "2p3/2 of Ga in C4H10Ga, bonded to 2 C, and to 2 Ni and Al of the surface; its sort is unchecked against measurements", "r²SCAN": 1116.04, "RPBE": 1116.06, "PBEsol": 1116.03}, {"member": "bare RuAl(110)", "note": "2p3/2 of Ga in C2H5Ga, bonded to C, and to 2 Ru and 2 Al of the surface; its sort is unchecked against measurements", "r²SCAN": 1115.96, "RPBE": 1116.0, "PBEsol": 1115.98}], "agreement": {"margin": 0.1, "all methods": {"on_each_member's_sign": {"agree": 5, "disagree": 0}, "on_each_pair's_order": {"agree": 8, "disagree": 0, "too_close_to_tell": 2}}, "RPBE against r²SCAN": {"on_each_member's_sign": {"agree": 5, "disagree": 0}, "on_each_pair's_order": {"agree": 8, "disagree": 0, "too_close_to_tell": 2}, "mean_difference": 0.01, "mean_absolute_difference_as_percent_of_the_mean_size": 0.0, "mean_absolute_difference_in_changes_between_members_as_percent_of_their_mean_size": 8.6}, "PBEsol against r²SCAN": {"on_each_member's_sign": {"agree": 5, "disagree": 0}, "on_each_pair's_order": {"agree": 8, "disagree": 0, "too_close_to_tell": 2}, "mean_difference": -0.006, "mean_absolute_difference_as_percent_of_the_mean_size": 0.0, "mean_absolute_difference_in_changes_between_members_as_percent_of_their_mean_size": 9.0}}}, {"quantity": "shift from free GaEt3's Ga bonded to 3 C, in eV", "methods_and_checks": ["Plane-wave PAW DFT in VASP 6.6.1, as the difference of total energies with and without a core hole, corrected on a surface for the hole's periodic images. Each functional takes the same structure, which r²SCAN+rVV10 in our DFT code relaxed, mostly from a learned potential's proposal. Each element's binding energies are tied to one measured line, so the functionals' agreement on their size shows little, and it's their changes between members that test them. The runs have a frozen core, and on our test molecules r²SCAN's 2p shifts of Al, Si, P and S were on average 6 to 7% larger than all-electron PySCF's, by up to 0.6 eV, and some metals' were off by as large a share or more. A small shift whose initial- and final-state parts nearly cancel can be off by a larger one. A member with unlike atoms of an element gives the sort that its note names. Unless the quantity names an element, that atom can be of another element from one member to the next, as the one that binds comes first. Outside metals each face has its own zero, its vacuum level, so a change of binding energy between faces includes that of their potentials, and spectra wouldn't show it as it stands. Members can differ in their site and coverage, and their own records have the known errors."], "members": [{"member": "bare C54-TiSi₂(001)", "note": "2p3/2 of Ga in C4H10Ga, bonded to 2 C, and to 2 Si and 2 Ti of the surface; counted from free GaEt3's Ga bonded to 3 C; its sort is unchecked against measurements", "r²SCAN": -2.42, "RPBE": -2.41, "PBEsol": -2.29}, {"member": "bare CoSi₂(111), ending in a Si–Co–Si trilayer", "note": "2p3/2 of Ga in C4H10Ga, bonded to 2 C, and to Co and Si of the surface; counted from free GaEt3's Ga bonded to 3 C; its sort is unchecked against measurements", "r²SCAN": -1.64, "RPBE": -1.69, "PBEsol": -1.61}, {"member": "bare NiSi(010), in the setting Pnma, whose b is the shortest axis", "note": "2p3/2 of Ga in C2H5Ga, bonded to C, and to 2 Ni of the surface; counted from free GaEt3's Ga bonded to 3 C; its sort is unchecked against measurements", "r²SCAN": -1.42, "RPBE": -1.45, "PBEsol": -1.32}, {"member": "bare NiAl(110)", "note": "2p3/2 of Ga in C4H10Ga, bonded to 2 C, and to 2 Ni and Al of the surface; counted from free GaEt3's Ga bonded to 3 C; its sort is unchecked against measurements", "r²SCAN": -1.9, "RPBE": -1.94, "PBEsol": -1.82}, {"member": "bare RuAl(110)", "note": "2p3/2 of Ga in C2H5Ga, bonded to C, and to 2 Ru and 2 Al of the surface; counted from free GaEt3's Ga bonded to 3 C; its sort is unchecked against measurements", "r²SCAN": -2.05, "RPBE": -2.03, "PBEsol": -1.88}], "agreement": {"margin": 0.1, "all methods": {"on_each_member's_sign": {"agree": 5, "disagree": 0}, "on_each_pair's_order": {"agree": 9, "disagree": 0, "too_close_to_tell": 1}}, "RPBE against r²SCAN": {"on_each_member's_sign": {"agree": 5, "disagree": 0}, "on_each_pair's_order": {"agree": 9, "disagree": 0, "too_close_to_tell": 1}, "mean_difference": -0.018, "mean_absolute_difference_as_percent_of_the_mean_size": 1.6, "mean_absolute_difference_in_changes_between_members_as_percent_of_their_mean_size": 7.9}, "PBEsol against r²SCAN": {"on_each_member's_sign": {"agree": 5, "disagree": 0}, "on_each_pair's_order": {"agree": 9, "disagree": 0, "too_close_to_tell": 1}, "mean_difference": 0.102, "mean_absolute_difference_as_percent_of_the_mean_size": 5.4, "mean_absolute_difference_in_changes_between_members_as_percent_of_their_mean_size": 13.7}}}, {"quantity": "C 1s binding energy from the Fermi level, in eV", "methods_and_checks": ["Plane-wave PAW DFT in VASP 6.6.1, as the difference of total energies with and without a core hole, corrected on a surface for the hole's periodic images. Each functional takes the same structure, which r²SCAN+rVV10 in our DFT code relaxed, mostly from a learned potential's proposal. Each element's binding energies are tied to one measured line, so the functionals' agreement on their size shows little, and it's their changes between members that test them. The runs have a frozen core, and on our test molecules r²SCAN's 2p shifts of Al, Si, P and S were on average 6 to 7% larger than all-electron PySCF's, by up to 0.6 eV, and some metals' were off by as large a share or more. A small shift whose initial- and final-state parts nearly cancel can be off by a larger one. A member with unlike atoms of an element gives the sort that its note names. Unless the quantity names an element, that atom can be of another element from one member to the next, as the one that binds comes first. Outside metals each face has its own zero, its vacuum level, so a change of binding energy between faces includes that of their potentials, and spectra wouldn't show it as it stands. Members can differ in their site and coverage, and their own records have the known errors."], "members": [{"member": "bare C54-TiSi₂(001)", "note": "1s of C in C2H5, bonded to 2 H and C, and to Si of the surface; its sort is unchecked against measurements", "r²SCAN": 284.25, "RPBE": 284.26, "PBEsol": 284.32}, {"member": "bare CoSi₂(111), ending in a Si–Co–Si trilayer", "note": "1s of C in C2H5, bonded to 2 H and C, and to Si of the surface; its sort is unchecked against measurements", "r²SCAN": 283.27, "RPBE": 283.37, "PBEsol": 283.43}, {"member": "bare NiSi(010), in the setting Pnma, whose b is the shortest axis", "note": "1s of C in C2H5, bonded to 2 H and C, and to Si of the surface; its sort is unchecked against measurements", "r²SCAN": 283.73, "RPBE": 283.78, "PBEsol": 283.83}, {"member": "bare NiAl(110)", "note": "1s of C in C2H5, bonded to 2 H and C, and to Al and 2 Ni of the surface; its sort is unchecked against measurements", "r²SCAN": 283.89, "RPBE": 283.96, "PBEsol": 284.05}, {"member": "bare RuAl(110)", "note": "1s of C in C2H5, bonded to 2 H and C, and to 2 Ru of the surface; its sort is unchecked against measurements", "r²SCAN": 284.78, "RPBE": 284.81, "PBEsol": 284.9}], "agreement": {"margin": 0.1, "all methods": {"on_each_member's_sign": {"agree": 5, "disagree": 0}, "on_each_pair's_order": {"agree": 10, "disagree": 0}}, "RPBE against r²SCAN": {"on_each_member's_sign": {"agree": 5, "disagree": 0}, "on_each_pair's_order": {"agree": 10, "disagree": 0}, "mean_difference": 0.052, "mean_absolute_difference_as_percent_of_the_mean_size": 0.0, "mean_absolute_difference_in_changes_between_members_as_percent_of_their_mean_size": 6.2}, "PBEsol against r²SCAN": {"on_each_member's_sign": {"agree": 5, "disagree": 0}, "on_each_pair's_order": {"agree": 10, "disagree": 0}, "mean_difference": 0.122, "mean_absolute_difference_as_percent_of_the_mean_size": 0.0, "mean_absolute_difference_in_changes_between_members_as_percent_of_their_mean_size": 6.8}}}, {"quantity": "shift from free GaEt3's C bonded to 2 H, C and Ga, in eV", "methods_and_checks": ["Plane-wave PAW DFT in VASP 6.6.1, as the difference of total energies with and without a core hole, corrected on a surface for the hole's periodic images. Each functional takes the same structure, which r²SCAN+rVV10 in our DFT code relaxed, mostly from a learned potential's proposal. Each element's binding energies are tied to one measured line, so the functionals' agreement on their size shows little, and it's their changes between members that test them. The runs have a frozen core, and on our test molecules r²SCAN's 2p shifts of Al, Si, P and S were on average 6 to 7% larger than all-electron PySCF's, by up to 0.6 eV, and some metals' were off by as large a share or more. A small shift whose initial- and final-state parts nearly cancel can be off by a larger one. A member with unlike atoms of an element gives the sort that its note names. Unless the quantity names an element, that atom can be of another element from one member to the next, as the one that binds comes first. Outside metals each face has its own zero, its vacuum level, so a change of binding energy between faces includes that of their potentials, and spectra wouldn't show it as it stands. Members can differ in their site and coverage, and their own records have the known errors."], "members": [{"member": "bare C54-TiSi₂(001)", "note": "1s of C in C2H5, bonded to 2 H and C, and to Si of the surface; counted from free GaEt3's C bonded to 2 H, C and Ga; its sort is unchecked against measurements", "r²SCAN": -1.47, "RPBE": -1.52, "PBEsol": -1.44}, {"member": "bare CoSi₂(111), ending in a Si–Co–Si trilayer", "note": "1s of C in C2H5, bonded to 2 H and C, and to Si of the surface; counted from free GaEt3's C bonded to 2 H, C and Ga; its sort is unchecked against measurements", "r²SCAN": -0.92, "RPBE": -1.02, "PBEsol": -0.98}, {"member": "bare NiSi(010), in the setting Pnma, whose b is the shortest axis", "note": "1s of C in C2H5, bonded to 2 H and C, and to Si of the surface; counted from free GaEt3's C bonded to 2 H, C and Ga; its sort is unchecked against measurements", "r²SCAN": -1.03, "RPBE": -1.13, "PBEsol": -1.05}, {"member": "bare NiAl(110)", "note": "1s of C in C2H5, bonded to 2 H and C, and to Al and 2 Ni of the surface; counted from free GaEt3's C bonded to 2 H, C and Ga; its sort is unchecked against measurements", "r²SCAN": -0.77, "RPBE": -0.87, "PBEsol": -0.74}, {"member": "bare RuAl(110)", "note": "1s of C in C2H5, bonded to 2 H and C, and to 2 Ru of the surface; counted from free GaEt3's C bonded to 2 H, C and Ga; its sort is unchecked against measurements", "r²SCAN": 0.05, "RPBE": -0.06, "PBEsol": 0.09}], "agreement": {"margin": 0.1, "all methods": {"on_each_member's_sign": {"agree": 4, "disagree": 0, "too_close_to_tell": 1}, "on_each_pair's_order": {"agree": 9, "disagree": 0, "too_close_to_tell": 1}}, "RPBE against r²SCAN": {"on_each_member's_sign": {"agree": 4, "disagree": 0, "too_close_to_tell": 1}, "on_each_pair's_order": {"agree": 10, "disagree": 0}, "mean_difference": -0.092, "mean_absolute_difference_as_percent_of_the_mean_size": 10.8, "mean_absolute_difference_in_changes_between_members_as_percent_of_their_mean_size": 3.6}, "PBEsol against r²SCAN": {"on_each_member's_sign": {"agree": 4, "disagree": 0, "too_close_to_tell": 1}, "on_each_pair's_order": {"agree": 9, "disagree": 0, "too_close_to_tell": 1}, "mean_difference": 0.004, "mean_absolute_difference_as_percent_of_the_mean_size": 4.2, "mean_absolute_difference_in_changes_between_members_as_percent_of_their_mean_size": 7.6}}}, {"quantity": "shift from free GaEt3's C bonded to 3 H and C, in eV", "methods_and_checks": ["Plane-wave PAW DFT in VASP 6.6.1, as the difference of total energies with and without a core hole, corrected on a surface for the hole's periodic images. Each functional takes the same structure, which r²SCAN+rVV10 in our DFT code relaxed, mostly from a learned potential's proposal. Each element's binding energies are tied to one measured line, so the functionals' agreement on their size shows little, and it's their changes between members that test them. The runs have a frozen core, and on our test molecules r²SCAN's 2p shifts of Al, Si, P and S were on average 6 to 7% larger than all-electron PySCF's, by up to 0.6 eV, and some metals' were off by as large a share or more. A small shift whose initial- and final-state parts nearly cancel can be off by a larger one. A member with unlike atoms of an element gives the sort that its note names. Unless the quantity names an element, that atom can be of another element from one member to the next, as the one that binds comes first. Outside metals each face has its own zero, its vacuum level, so a change of binding energy between faces includes that of their potentials, and spectra wouldn't show it as it stands. Members can differ in their site and coverage, and their own records have the known errors."], "members": [{"member": "bare C54-TiSi₂(001)", "note": "1s of C in C2H5, bonded to 3 H and C, and to Ti of the surface; counted from free GaEt3's C bonded to 3 H and C; its sort is unchecked against measurements", "r²SCAN": -1.24, "RPBE": -1.34, "PBEsol": -1.23}, {"member": "bare CoSi₂(111), ending in a Si–Co–Si trilayer", "note": "1s of C in C2H5, bonded to 3 H and C; counted from free GaEt3's C bonded to 3 H and C; its sort is unchecked against measurements", "r²SCAN": -1.15, "RPBE": -1.24, "PBEsol": -1.19}, {"member": "bare NiSi(010), in the setting Pnma, whose b is the shortest axis", "note": "1s of C in C2H5, bonded to 3 H and C; counted from free GaEt3's C bonded to 3 H and C; its sort is unchecked against measurements", "r²SCAN": -1.2, "RPBE": -1.31, "PBEsol": -1.23}, {"member": "bare NiAl(110)", "note": "1s of C in C2H5, bonded to 3 H and C; counted from free GaEt3's C bonded to 3 H and C; its sort is unchecked against measurements", "r²SCAN": -0.88, "RPBE": -1.0, "PBEsol": -0.89}, {"member": "bare RuAl(110)", "note": "1s of C in C2H5, bonded to 3 H and C, and to Ru of the surface; counted from free GaEt3's C bonded to 3 H and C; its sort is unchecked against measurements", "r²SCAN": -0.3, "RPBE": -0.43, "PBEsol": -0.27}], "agreement": {"margin": 0.1, "all methods": {"on_each_member's_sign": {"agree": 5, "disagree": 0}, "on_each_pair's_order": {"agree": 7, "disagree": 0, "too_close_to_tell": 3}}, "RPBE against r²SCAN": {"on_each_member's_sign": {"agree": 5, "disagree": 0}, "on_each_pair's_order": {"agree": 7, "disagree": 0, "too_close_to_tell": 3}, "mean_difference": -0.11, "mean_absolute_difference_as_percent_of_the_mean_size": 11.5, "mean_absolute_difference_in_changes_between_members_as_percent_of_their_mean_size": 4.5}, "PBEsol against r²SCAN": {"on_each_member's_sign": {"agree": 5, "disagree": 0}, "on_each_pair's_order": {"agree": 7, "disagree": 0, "too_close_to_tell": 3}, "mean_difference": -0.008, "mean_absolute_difference_as_percent_of_the_mean_size": 2.5, "mean_absolute_difference_in_changes_between_members_as_percent_of_their_mean_size": 8.2}}}, {"quantity": "shift from the substrate's own line, of a surface atom that the species has changed, in eV", "methods_and_checks": ["Plane-wave PAW DFT in VASP 6.6.1, as the difference of total energies with and without a core hole, corrected on a surface for the hole's periodic images. Each functional takes the same structure, which r²SCAN+rVV10 in our DFT code relaxed, mostly from a learned potential's proposal. Each element's binding energies are tied to one measured line, so the functionals' agreement on their size shows little, and it's their changes between members that test them. The runs have a frozen core, and on our test molecules r²SCAN's 2p shifts of Al, Si, P and S were on average 6 to 7% larger than all-electron PySCF's, by up to 0.6 eV, and some metals' were off by as large a share or more. A small shift whose initial- and final-state parts nearly cancel can be off by a larger one. A member with unlike atoms of an element gives the sort that its note names. Unless the quantity names an element, that atom can be of another element from one member to the next, as the one that binds comes first. Outside metals each face has its own zero, its vacuum level, so a change of binding energy between faces includes that of their potentials, and spectra wouldn't show it as it stands. Members can differ in their site and coverage, and their own records have the known errors."], "members": [{"member": "bare C54-TiSi₂(001)", "note": "2p3/2 of surface Ti bonded to 8 Si, and to C of the species; its sort is unchecked against measurements", "r²SCAN": 0.39, "RPBE": 0.36, "PBEsol": 0.37}, {"member": "bare CoSi₂(111), ending in a Si–Co–Si trilayer", "note": "2p3/2 of surface Co bonded to 7 Si, and to Ga of the species; its sort is unchecked against measurements", "r²SCAN": -0.21, "RPBE": -0.22, "PBEsol": -0.21}, {"member": "bare NiSi(010), in the setting Pnma, whose b is the shortest axis", "note": "2p3/2 of surface Ni bonded to 4 Si, and to Ga of the species; its sort is unchecked against measurements", "r²SCAN": -0.42, "RPBE": -0.41, "PBEsol": -0.41}, {"member": "bare NiAl(110)", "note": "2p3/2 of surface Ni bonded to 6 Al and 4 Ni, and to C of the species; its sort is unchecked against measurements", "r²SCAN": -0.43, "RPBE": -0.43, "PBEsol": -0.41}, {"member": "bare RuAl(110)", "note": "3d5/2 of surface Ru bonded to H, 6 Al and 4 Ru, and to 2 C of the species; its sort is unchecked against measurements", "r²SCAN": 0.48, "RPBE": 0.45, "PBEsol": 0.45}], "agreement": {"margin": 0.1, "all methods": {"on_each_member's_sign": {"agree": 5, "disagree": 0}, "on_each_pair's_order": {"agree": 8, "disagree": 0, "too_close_to_tell": 2}}, "RPBE against r²SCAN": {"on_each_member's_sign": {"agree": 5, "disagree": 0}, "on_each_pair's_order": {"agree": 8, "disagree": 0, "too_close_to_tell": 2}, "mean_difference": -0.012, "mean_absolute_difference_as_percent_of_the_mean_size": 4.1, "mean_absolute_difference_in_changes_between_members_as_percent_of_their_mean_size": 4.2}, "PBEsol against r²SCAN": {"on_each_member's_sign": {"agree": 5, "disagree": 0}, "on_each_pair's_order": {"agree": 8, "disagree": 0, "too_close_to_tell": 2}, "mean_difference": -0.004, "mean_absolute_difference_as_percent_of_the_mean_size": 4.1, "mean_absolute_difference_in_changes_between_members_as_percent_of_their_mean_size": 4.9}}}]}